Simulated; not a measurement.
{"formula": "Cd2Sn2SbAs3", "space_group": "C2", "property": "Seebeck coefficient against doping and temperature", "of": {"carriers": "holes"}, "method": {"name": "Boltzmann equation at a constant relaxation time, on r²SCAN's bands with spin–orbit coupling and without rVV10", "program": "The DFT code and BoltzTraP2 26.3.1", "known_error": "In our tests on six undoped semimetals at 300 K, it had the wrong sign in four, and missed the measured coefficients by 9 to 177 μV/K. In later tests with the DFT code on ScAs and WSi₂, whose bands overlap by over 1 eV, it had the right signs, and missed their small coefficients by up to 7 μV/K. In our tests on 18 doped crystals with gaps under 1 eV in r²SCAN, it missed 76 measured coefficients by 24 μV/K in the median, and nine in ten by under 100."}, "notes": ["BoltzTraP2 interpolated the bands from 296 k-points that symmetry leaves distinct, and misses further points near the edges by about 3 meV.", "The undoped values hang on the gap, and the coefficient above all on the assumption that electrons and holes have the same relaxation time.", "Each mass is that of one parabolic band with as many holes and the same conductivity or Seebeck coefficient. Those are of the holes alone, and count the undoped crystal's own among them.", "The values without an axis are for grains of all orientations side by side. In so low a symmetry the axes are the conductivity's principal ones, which are found anew at each doping and temperature.", "While one sign of carrier conducts, the coefficient depends on how the relaxation time changes with energy, and not on its length. The second set of values has scattering in proportion to the density of states, which in doped crystals missed measurements by more, nearly always falling short, and sometimes had the wrong sign.", "Doping only moves the Fermi level in the static crystal's bands, which is crude at 10²¹ per cm³. Phonon drag and polarons are left out, and whether the crystal can be so doped or so heated isn't calculated."], "caution": "Some of these results are doubtful; see the notes after them.", "values": {"net_doping_per_cm3": [1e+18, 1e+19, 1e+20, 1e+21], "seebeck_coefficient_microvolt_per_K": {"300 K": [-1, 188, 93, 35], "600 K": [-44, 120, 166, 69], "900 K": [-48, 37, 207, 98]}, "seebeck_coefficient_with_scattering_by_density_of_states_microvolt_per_K": {"300 K": [-127, -154, 35, 8], "600 K": [-66, -118, -69, 16], "900 K": [-47, -72, -132, 14]}, "seebeck_coefficient_by_axis_microvolt_per_K": {"best conducting": {"300 K": [-8, 181, 91, 34], "600 K": [-40, 119, 164, 67], "900 K": [-42, 41, 205, 97]}, "second": {"300 K": [8, 197, 91, 35], "600 K": [-45, 126, 165, 68], "900 K": [-51, 35, 207, 95]}, "third": {"300 K": [1, 189, 97, 36], "600 K": [-48, 116, 172, 72], "900 K": [-53, 32, 212, 103]}}, "conductivity_over_relaxation_time_1e18_per_ohm_m_s": {"300 K": [0.33, 0.76, 5.8, 46], "600 K": [1.1, 1.1, 5.6, 45], "900 K": [2.2, 2.0, 5.4, 42]}, "conductivity_over_relaxation_time_by_axis_1e18_per_ohm_m_s": {"best conducting": {"300 K": [0.44, 0.99, 7.1, 55], "600 K": [1.4, 1.4, 6.9, 53], "900 K": [2.6, 2.4, 6.7, 50]}, "second": {"300 K": [0.28, 0.71, 5.6, 44], "600 K": [1.0, 1.0, 5.4, 43], "900 K": [2.1, 1.9, 5.2, 40]}, "third": {"300 K": [0.25, 0.57, 4.6, 39], "600 K": [0.93, 0.88, 4.5, 38], "900 K": [1.9, 1.7, 4.5, 37]}}, "undoped_seebeck_coefficient_microvolt_per_K": {"300 K": -76, "600 K": -60, "900 K": -56}, "undoped_seebeck_coefficient_with_scattering_by_density_of_states_microvolt_per_K": {"300 K": -93, "600 K": -58, "900 K": -44}, "undoped_seebeck_coefficient_by_axis_microvolt_per_K": {"best conducting": {"300 K": -74, "600 K": -55, "900 K": -49}, "second": {"300 K": -77, "600 K": -62, "900 K": -59}, "third": {"300 K": -77, "600 K": -64, "900 K": -61}}, "undoped_conductivity_over_relaxation_time_1e18_per_ohm_m_s": {"300 K": 0.41, "600 K": 1.2, "900 K": 2.2}, "undoped_conductivity_over_relaxation_time_by_axis_1e18_per_ohm_m_s": {"best conducting": {"300 K": 0.55, "600 K": 1.5, "900 K": 2.7}, "second": {"300 K": 0.35, "600 K": 1.1, "900 K": 2.1}, "third": {"300 K": 0.32, "600 K": 1.0, "900 K": 1.9}}, "undoped_carriers_of_each_sign_per_cm3": {"300 K": 5.7e+17, "600 K": 2.4e+18, "900 K": 6.2e+18}, "fermi_level_below_the_valence_band_top_eV": {"300 K": [-0.04, 0.02, 0.13, 0.4], "600 K": [-0.11, -0.04, 0.1, 0.39], "900 K": [-0.17, -0.12, 0.06, 0.37]}, "conductivity_mass_in_electron_masses": {"300 K": [0.35, 0.39, 0.49, 0.61], "600 K": [0.46, 0.46, 0.51, 0.63], "900 K": [0.51, 0.52, 0.54, 0.67]}, "seebeck_mass_in_electron_masses": {"300 K": [0.45, 0.5, 0.71, 1.2], "600 K": [0.65, 0.67, 0.79, 1.2], "900 K": [0.81, 0.82, 0.89, 1.2]}, "highest_power_factor_over_relaxation_time_1e10_W_per_m_K2_s": {"300 K": 6.0, "600 K": 21, "900 K": 41}, "doping_at_that_power_factor_per_cm3": {"300 K": 6e+20, "600 K": 7e+20, "900 K": 8e+20}, "seebeck_coefficient_at_that_power_factor_microvolt_per_K": {"300 K": 45, "600 K": 82, "900 K": 109}, "with_a_coefficient_of_at_least_100_microvolt_per_K": {"highest_power_factor_over_relaxation_time_1e10_W_per_m_K2_s": {"300 K": 4.9, "600 K": 21}, "doping_at_that_power_factor_per_cm3": {"300 K": 8e+19, "600 K": 4e+20}, "seebeck_coefficient_at_that_power_factor_microvolt_per_K": {"300 K": 100, "600 K": 100}}, "gap_of_these_bands_eV": 0.02}, "structure": {"cell": {"a": 13.642, "b": 6.202, "c": 6.239, "beta": 116.67}, "sites": [["Cd", "4c", 0.1316, 0, 0.8689], ["Sn", "4c", 0.1278, 0.4765, 0.3875], ["Sb", "2a", 0, 0.7406, 0], ["As", "2b", 0, 0.2362, 0.5], ["As", "4c", 0.2498, 0.7349, 0.7432]], "relaxed_in": "r²SCAN+rVV10", "starting_structure": "a calculated one from the Open Quantum Materials Database"}, "ground_state": {"method": "r²SCAN+rVV10", "program": "dft", "energy_above_hull_meV_per_atom": 11, "magnetic_order": "none"}, "notes_on_the_results": {"notes": ["The undoped crystal's own electrons and holes change the coefficient by 10 μV/K or more up to 10¹⁹ per cm³ at 300 K, up to 10¹⁹ at 600 K and up to 10²⁰ at 900 K, and the second set's often at heavier doping and lower temperature too. Those values, of which some even have their sign reversed, hang on the gap, and on giving electrons and holes the same relaxation time. r²SCAN usually makes a gap too narrow. HSE06 gives these bands a gap of 0.11 eV.", "The bands have a gap of 0.02 eV, against a gap or overlap of under 0.05 eV without spin–orbit coupling. A narrow gap or an overlap can change much with the method, and these results with it.", "Within 0.3 eV of their top, the valence bands have maxima at a point near k = (0.01, 0.01, −0.03) (one valley, with one spin), at a point near k = (0, 0.03, 0) (one valley, with one spin, 0.02 eV lower) and at Γ (one valley, 0.18 eV lower). Here k is in the reciprocal axes of the conventional cell. Valleys with a barrier of under 15 meV between them count as one. Where the coupling parts the spins, a valley that is named for a point may lie beside it.", "If the real crystal has a gap, even HSE06 may leave it too narrow or closed, since the structure was relaxed without one, which can move the bonds that set it.", "The highest power factor is sought among the dopings of 10¹⁷ to 10²¹ per cm³ that give the coefficient the carriers' own sign, and leave the Fermi level within 0.5 eV of the gap. At 300 and 600 K its coefficient is under 100 μV/K in size, so the carriers' own conduction of heat would leave a poor thermoelectric.", "The remaining notes are on the crystal's structure and ground state.", "The ground state's bands, in r²SCAN+rVV10, touch or overlap only slightly, and that functional can close a real gap."]}, "run_times": {"this_property": ["r²SCAN single point, 2 runs (8 atoms): 6 s (36 k-points) and 32 s (384 k-points) on 4 vCPUs (AMD EPYC 9R45).", "r²SCAN single point with band energies, 4 runs (8 atoms, 200 k-points): from 17 s (bands at 7 k-points) to 73 s (bands at 261 k-points) on 4 vCPUs, summing to 2.7 min.", "r²SCAN+SOC single point with band energies, 4 runs (8 atoms, 245 k-points): from 46 s (bands at 26 k-points) to 1.7 min (bands at 144 k-points) on 16 vCPUs (AMD EPYC), summing to 5.0 min.", "BoltzTraP2, band interpolation and Boltzmann transport (8 atoms, 10 bands, 296 irreducible k-points): 21 s on 4 vCPUs (Intel Xeon).", "BoltzTraP2, band interpolation and search for valleys (8 atoms, 10 bands, 296 irreducible k-points): 18 s on 4 vCPUs (Intel Xeon).", "Together these used 96 vCPU-minutes."]}}